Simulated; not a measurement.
{"formula": "SrGa2S4", "space_group": "I422", "property": "band gap under pressure", "method": {"name": "r²SCAN, from cells of slightly less and more volume with the shape and atoms relaxed, at 0 K", "program": "dft", "known_error": "In our tests of r²SCAN on nine mostly stiff crystals without moments, the gap's dE/d ln V was on average 1.0 eV from the measured one and its dE/dP 7 meV per GPa, though a soft crystal's error per GPa can be many times that."}, "notes": ["The remaining notes are on the crystal's structure and ground state.", "The gap in r²SCAN is typically 20 to 30% too narrow, by our tests."], "caution": "Some of these results are doubtful; see the notes after them.", "values": {"gap_slope_with_pressure_meV_per_GPa": -6.8, "gap_slope_with_log_volume_eV": 0.25, "least_direct_gap_slope_with_log_volume_eV": -0.2, "hydrostatic_bulk_modulus_GPa": 37.4}, "structure": {"cell": {"a": 7.462, "c": 5.98}, "sites": [["Sr", "2a", 0, 0, 0], ["Ga", "4c", 0, 0.5, 0], ["S", "8j", 0.1642, 0.6642, 0.25]], "relaxed_in": "r²SCAN", "starting_structure": "a calculated one from the Alexandria database"}, "ground_state": {"method": "r²SCAN", "program": "dft", "energy_above_hull_meV_per_atom": 33, "band_gap_eV": 3.15, "magnetic_order": "none"}, "notes_on_the_results": {"notes": ["With 2% less and more volume (steps of 0.02 in ln V), and the shape and atoms relaxed, the pressure changes by +0.79 and −0.70 GPa, which is a bulk modulus of 37.4 GPa. Each 1% of volume changes a by 0.41% and c by 0.18%.", "The r²SCAN gap changes by −4 meV when squeezed and by +6 meV when stretched, so dE/d ln V is 0.25 eV and dE/dP is −6.8 meV per GPa.", "The least direct gap changes by +5 meV when squeezed and by −3 meV when stretched, so its dE/d ln V is −0.20 eV and its dE/dP is 5.4 meV per GPa.", "A slope of under 1 eV in the volume is within the method's error, so even its sign is unsure.", "The remaining notes are on the crystal's structure and ground state.", "The crystal lies 33 meV per atom above another structure of this formula, one from the Materials Project in space group Fddd."]}, "run_times": {"this_property": ["r²SCAN relaxation in a fixed cell, 5 runs (7 atoms, 256 k-points): from 9 s (1 step) to 16 s (3 steps) on 4 vCPUs (AMD EPYC), summing to 62 s.", "r²SCAN single point with band energies, 3 runs (7 atoms, 4×4×4 k-mesh, bands at 40 k-points): 8 to 9 s each on 4 vCPUs (AMD EPYC), summing to 26 s.", "Together these used 5.9 vCPU-minutes."]}}